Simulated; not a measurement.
{"formula": "Ti3NbSn2", "space_group": "Cmmm", "property": "electric field gradients and quadrupole couplings", "method": {"name": "r²SCAN", "program": "dft", "known_error": "In our tests on 74 crystals, none a known magnet or with a U, 83 quadrupole couplings lay typically 10% from the measured ones, but small ones can be far off, and in four salts with nearly degenerate d orbitals Fe's Mössbauer splittings were mostly 1.6 to 3 times too large."}, "notes": ["The gradients are for atoms at rest. Vzz is the tensor's principal value of largest size. A coupling is the size of eQVzz/h, for the isotope's tabulated quadrupole moment Q (Stone, IAEA, INDC(NDS)-0833, 2021). A site's number counts its element's sites in the structure's order.", "Spin–orbit coupling is left out, which can move the gradients at and beside Sn. In our tests it moved some heavy elements' by next to nothing, and Bi's in Bi₂Se₃ by over half.", "The gradients are those of the magnetic state, whose order, uneven filling of the orbitals or slight distortion can give a site a gradient or an asymmetry that the structure's symmetry forbids. Where it makes a site's atoms differ, the largest is given. An NQR line leaves out the hyperfine field of that order, which would split it."], "caution": "Some of these results are doubtful; see the notes after them.", "structure": {"cell": {"a": 4.402, "b": 13.434, "c": 3.728}, "sites": [["Ti", "2a", 0, 0, 0], ["Ti", "4i", 0, 0.3305, 0], ["Nb", "2c", 0.5, 0, 0.5], ["Sn", "4j", 0, 0.1562, 0.5]], "relaxed_in": "r²SCAN", "starting_structure": "a calculated one from the Alexandria database"}, "values": {"sites": {"Ti1": {"Vzz_1e21_V_per_m2": -5.26, "asymmetry": 0.41, "isotope": "49Ti", "quadrupole_coupling_size_MHz": 31.4, "highest_NQR_line_MHz": 6.62}, "Ti2": {"Vzz_1e21_V_per_m2": -3.27, "asymmetry": 0.7, "isotope": "49Ti", "quadrupole_coupling_size_MHz": 19.5, "highest_NQR_line_MHz": 3.97}, "Nb": {"Vzz_1e21_V_per_m2": -3.39, "asymmetry": 0.95, "Vzz_axis": "along c", "isotope": "93Nb", "quadrupole_coupling_size_MHz": 26.2, "highest_NQR_line_MHz": 4.03}, "Sn": {"Vzz_1e21_V_per_m2": 3.67, "asymmetry": 0.08}}}, "ground_state": {"method": "r²SCAN", "program": "dft", "energy_above_hull_meV_per_atom": 27, "magnetic_order": "ferromagnetic", "kind_of_order_is_decided_in_this_method": false}, "notes_on_the_results": {"notes": ["By Löwdin's projections, Nb's d orbitals hold 4.56 electrons, and dxy + dx²−y² − (dxz + dyz)/2 − dz² is −0.08, with z along the axis of Vzz. These counts move charge from anions to cations, so they compare only between sites with like neighbours, and to about 0.03 electron. A positive imbalance makes Vzz more positive, but uneven p orbitals, which aren't counted, often outweigh it.", "At Ti1, Ti2 and Sn, a coarser mesh of k-points may change the gradient by up to a quarter, or by 0.04 × 10²¹ V/m² where it is small.", "Where the asymmetry is near 1, Vzz's sign and axis say little.", "The remaining notes are on the crystal's structure and ground state.", "The crystal lies 27 meV per atom above another structure of this formula, one built by analogy with a form of Ti₃NbAl₂, in space group P-3m1.", "The magnetic order is undecided, since the lowest states are too close to rank with confidence. DFT often gives a metal weak moments that the real one lacks, so this one's may not be real."]}, "run_times": {"this_property": ["r²SCAN single point with electric field gradients, 2 runs (6 atoms, spin-polarised): 36 s (1,728 k-points) and 82 s (3,600 k-points) on 16 vCPUs (AMD EPYC).", "r²SCAN single point (6 atoms, 768 k-points, spin-polarised): 2.1 min on 4 vCPUs (AMD EPYC).", "Together these used 40 vCPU-minutes."]}}